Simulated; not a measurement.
{"formula": "Na2BaAl4Si4O16", "space_group": "Iba2", "property": "surface energy and band edges", "of": {"face": "(1 0 1)", "terminations": ["Al, with O at 0.15 Å and Na at 0.38 Å beneath it as cut", "AlO, with O at 0.30 Å, Al at 0.45 Å, O at 0.69 Å, Al at 0.79 Å, BaSiO4 at 0.96 Å, O at 1.25 Å, Si at 1.54 Å, SiO at 1.76 Å, O at 1.90 Å, SiO at 2.26 Å, NaO at 2.54 Å and 2 O at 2.85 Å beneath it as cut"]}, "method": {"name": "r²SCAN on a slab", "program": "dft"}, "notes": ["The slab's two sides differ, so its energy and stress are their means, and any pair of numbers is in the order of the terminations.", "The slab is bare and stoichiometric. A learned potential (PET-OMat) chose its cut.", "The remaining notes are on the crystal's structure and ground state.", "The gap in r²SCAN is typically 20 to 30% too narrow, by our tests."], "caution": "Some of these results are doubtful; see the notes after them.", "structure": {"cell": {"a": 8.529, "b": 9.984, "c": 16.782}, "sites": [["Na", "8c", 0.0384, 0.1749, 0], ["Ba", "4a", 0, 0, 0.2502], ["Al", "8c", 0.0707, 0.3132, 0.3415], ["Al", "8c", 0.2223, 0.446, 0.0932], ["Si", "8c", 0.0775, 0.3062, 0.6582], ["Si", "8c", 0.2349, 0.4414, 0.9073], ["O", "8c", 0.0037, 0.2907, 0.7464], ["O", "8c", 0.0511, 0.3535, 0.0929], ["O", "8c", 0.0753, 0.3555, 0.9098], ["O", "8c", 0.122, 0.1513, 0.3737], ["O", "8c", 0.1269, 0.1552, 0.6309], ["O", "8c", 0.2137, 0.0116, 0.4968], ["O", "8c", 0.2229, 0.4119, 0.655], ["O", "8c", 0.2241, 0.4294, 0.3484]], "relaxed_in": "r²SCAN", "starting_structure": "a measured one from the Crystallography Open Database", "slab": {"atoms": 162, "thickness_A": 22.8, "surface_cell": {"a": 9.98, "b": 10.65, "gamma": 117.9}}}, "values": {"mean_surface_energy_J_per_m2": null, "ionisation_energy_eV": null, "electron_affinity_eV": null}, "ground_state": {"method": "r²SCAN", "program": "dft", "energy_above_hull_meV_per_atom": 0, "magnetic_order": "none"}, "notes_on_the_results": {"notes": ["As cut, the slab has an electric field inside, from a polar cut or from charge that passes between its sides, and it wasn't relaxed. Another termination of this face needn't have one. Such a field tilts a slab's levels, and makes its energy depend on its thickness. So its figures are unreliable, and none is given as a value.", "The cut breaks 6.4 Al–O (1.73 to 1.76 Å), 4.3 Ba–O (2.77 to 2.99 Å) and 4.3 Na–O (2.37 to 2.70 Å) bonds per nm², for the two new faces together."], "on_the_method": {"known_error": "None applies, since it gives no value."}}, "run_times": {"this_property": ["The learned potential PET-OMat, first guess at the structure, which DFT may not use (54 atoms): 16 s on 4 vCPUs (AMD EPYC).", "The learned potential PET-OMat, screening and relaxations of candidate slabs, 6 runs: from 3.3 min (at most 128 atoms, 1 face) to 15 min (at most 200 atoms, 8 faces) on 16 vCPUs, summing to 42 min.", "r²SCAN relaxation in a fixed cell, 4 runs (cell with vacuum): from 51 s (108 atoms, 4 k-points, 7 steps) to 6.0 min (162 atoms, 4 k-points, 10 steps) on 16 vCPUs, summing to 10 min.", "r²SCAN single point, 22 runs: from 12 s (54 atoms, 3×3×3 k-mesh) to 22 min (162 atoms, 36 k-points, cell with vacuum) on 16 vCPUs, summing to 93 min.", "r²SCAN single point, 2 runs (54 atoms): 75 s (18 k-points) and 84 s (16 k-points) on 4 vCPUs (Intel Xeon).", "r²SCAN single point with band energies, 3 runs: from 8 s (54 atoms, 16 k-points, bands at 1 k-point) to 12 min (270 atoms, 6 k-points, bands at 12 k-points, cell with vacuum) on 16 vCPUs, summing to 18 min.", "r²SCAN single point with band energies (54 atoms, 12 k-points, bands at 1 k-point): 35 s on 4 vCPUs (Intel Xeon).", "HSE06 single point (54 atoms, 12 k-points): 43 s on 32 vCPUs (Intel Xeon).", "HSE06 single point (162 atoms, 2 k-points, cell with vacuum): 4.0 min on 16 vCPUs (Intel Xeon).", "Together these used 45 vCPU-hours.", "These runs were for 6 cuts of its faces together."]}}